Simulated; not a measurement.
{"material": "amorphous SiO₂/largely crystalline HfO₂ with an oxide layer of 75% Ta and 25% Ba", "family": "dipole layers between amorphous silica and largely crystalline hafnia", "design": {"dopant": "Ta", "codopant": "Ba", "share": 25}, "added_cations_1e14_per_cm2": {"Ba": 1.81, "Ta": 5.44}, "method": "Learned potentials made this structure. NEP89 quenched the two films, and PET-MAD relaxed them, and then, with every mass set to 25 u, melted the middle of the stack at 5000 K, held it at 3200 K for 4.5 ps, cooled it to 1400 K in 9 ps and then to 100 K, and relaxed it. r²SCAN at 500 eV (PAW, Γ point, dipole correction) then relaxed it for up to 12 steps, towards 0.12 eV/Å. Atoms tagged 0 stayed where the potentials put them, and those tagged 2 moved as one body. The undoped stacks' and crystalline oxides' values were calculated beforehand in the DFT code, with the same PAW files. A threshold shift is the vacuum step of a blank, which is the same stack with a layer of HfO₂, less this stack's.", "check_against_measurements": "This method missed its check: for six elements, differences between mean shifts were 0.32 V off, where 0.25 was allowed and predicting no change gives 0.44. That supports a large change's direction, and not its size. The other quantities are unchecked. No measured shift was compared for Ba.", "limits": "There is no silicon channel, gate metal or fixed charge, and the layer was put at the interface by hand. The potentials have no explicit long-range electrostatics. PET-MAD's energies favour large dipoles more than r²SCAN's do, so it probably exaggerates differences between layers. The slab's free faces can set its gap. The melt's height is fixed by an assumed volume for each oxide, which the added thickness mostly repeats.", "note": "This is one small glass. Its step scatters from glass to glass by 0.6 to 1.2 V, depending on the layer, so only the mean of many is a prediction. A state's shares are as the DFT code divides it among the atoms, and another division would give other shares.", "zero_of_the_shifts": "The blank only adds HfO₂ to HfO₂, which should shift nothing, yet its vacuum step lies 0.26 ± 0.05 V from that of the stack with no layer, for an unknown cause. So the zero of these shifts is unsure by about that much, and those from the blank were mostly more negative than the measured ones.", "threshold_shift_of_all_cells_V": {"mean": -0.51, "standard_error": 0.082, "cells": 127, "mean_from_the_stack_with_no_layer": -0.246}, "r2SCAN": {"vacuum_step_hafnia_less_silica_eV": -1.869, "slab_gap_eV": 4.169, "highest_filled_state_shares": {"O": 0.94, "Si": 0.03, "Hf": 0.0, "Ta": 0.03, "Ba": 0.0}, "lowest_empty_state_shares": {"O": 0.36, "Si": 0.0, "Hf": 0.08, "Ta": 0.55, "Ba": 0.01}, "threshold_shift_V": -0.13, "largest_force_left_eV_per_angstrom": 0.273, "dopants": {"Ba": {"effective_coordination_number": 4.11, "oxygen_bond_angstrom": 2.688, "share_of_its_oxygens_on_Si": 0.12, "share_of_its_oxygens_on_Hf": 0.38}, "Ta": {"effective_coordination_number": 4.52, "oxygen_bond_angstrom": 1.906, "share_of_its_oxygens_on_Si": 0.04, "share_of_its_oxygens_on_Hf": 0.61}}, "Si_O_Si_bridges": 48, "oxygens_on_one_Si": 1, "O_O_bonds": 0}, "HSE06_on_that_structure": {"vacuum_step_hafnia_less_silica_eV": -1.995, "slab_gap_eV": 5.312}, "structure_from_the_learned_potentials": {"cell_angstrom": [10.5, 10.5, 30.0], "elements": "O O O O Si O O Si O O O Si O O Si O O Si O O O O O O O O O O Si O Si O Si O O Si O Si O O O O Si O Si O O Si O O Si Si Si O O Si O O O O O Si Si O Si Si O Si Si Si O O O O O O O O O O O Hf Hf O Hf Hf O O O O O O O O O O O O O Hf O Hf O Hf O O O Hf O O O O Hf O O O O O Hf O Hf O Hf Hf Hf Hf Hf Hf Hf Hf O O O Hf Hf O O Hf O O O Hf O Hf O Ta O Ba O O O Ta Ba O O O O O O Ta Ta O O O O O O Ta Ta", "tags": "1011110101001111001100110100100110001000100101010101011100000001010010011121111122212121112221212222221212111222111122121121111121221222222211121111111111111111111111111", "positions_angstrom": [[1.117, 1.964, 9.999], [8.316, 8.392, 5.585], [4.919, 3.786, 11.929], [1.308, 0.488, 12.14], [1.389, 2.045, 11.604], [8.756, 4.712, 12.393], [6.318, 6.711, 5.406], [4.315, 2.145, 12.019], [1.421, 1.264, 5.66], [7.875, 10.07, 12.367], [6.534, 1.057, 6.085], [5.37, 5.598, 6.098], [4.733, 9.176, 10.465], [4.409, 5.037, 9.645], [8.662, 8.839, 11.599], [0.176, 2.918, 12.263], [9.181, 1.003, 5.726], [1.27, 0.757, 8.957], [3.652, 9.351, 14.95], [8.289, 2.063, 11.777], [0.269, 9.429, 5.861], [5.67, 9.144, 5.893], [8.221, 7.425, 12.325], [3.255, 7.386, 9.322], [2.613, 5.385, 7.701], [6.606, 5.61, 11.149], [7.86, 4.992, 8.262], [8.038, 2.604, 7.443], [5.012, 5.205, 11.148], [3.978, 0.631, 5.861], [2.709, 4.539, 6.317], [9.068, 6.159, 10.231], [3.707, 7.944, 10.797], [3.137, 3.019, 6.614], [5.168, 0.045, 8.158], [8.206, 8.943, 8.485], [1.197, 9.859, 9.765], [0.126, 0.5, 6.244], [1.202, 4.577, 5.724], [2.591, 0.856, 8.03], [2.744, 2.794, 11.896], [9.595, 8.329, 7.906], [6.825, 8.054, 6.167], [4.319, 6.66, 11.625], [2.78, 1.459, 6.529], [6.66, 0.513, 10.246], [8.992, 4.563, 5.923], [8.106, 5.98, 11.542], [10.44, 6.802, 5.932], [4.228, 1.28, 10.544], [10.389, 5.257, 6.405], [1.196, 9.566, 11.362], [3.793, 6.082, 8.542], [10.259, 8.94, 11.819], [9.384, 3.64, 10.037], [7.122, 0.952, 11.733], [3.939, 5.173, 5.429], [8.042, 10.459, 7.92], [7.034, 8.044, 7.796], [0.086, 0.824, 7.856], [4.993, 6.322, 7.498], [9.786, 8.22, 6.291], [7.77, 4.099, 6.913], [8.218, 8.844, 10.071], [9.235, 4.966, 9.132], [5.128, 0.137, 9.803], [6.305, 4.276, 6.254], [5.329, 0.082, 6.535], [9.257, 3.325, 11.62], [7.97, 1.132, 6.808], [10.423, 5.112, 8.04], [2.414, 8.529, 11.616], [6.208, 9.513, 16.123], [9.836, 3.514, 21.019], [5.712, 7.108, 24.54], [10.114, 7.103, 20.834], [4.65, 3.647, 20.961], [9.771, 1.829, 19.009], [7.084, 0.122, 20.685], [4.571, 0.038, 20.844], [8.474, 1.857, 22.777], [1.754, 8.854, 24.166], [4.341, 0.105, 23.067], [4.348, 1.927, 19.099], [9.588, 3.607, 23.067], [6.037, 5.438, 20.421], [5.753, 5.351, 22.584], [7.097, 3.714, 20.125], [4.964, 7.108, 17.11], [4.639, 7.149, 20.745], [8.154, 7.103, 24.592], [2.902, 0.104, 24.59], [3.226, 5.355, 22.778], [7.428, 4.104, 16.901], [0.461, 7.106, 24.538], [1.844, 3.558, 20.729], [5.712, 3.604, 24.541], [0.504, 8.853, 22.581], [2.902, 3.604, 24.594], [1.754, 5.354, 24.166], [8.153, 0.104, 24.59], [7.006, 8.853, 24.167], [4.612, 9.042, 18.715], [1.755, 1.852, 24.166], [9.476, 5.132, 19.101], [0.503, 5.355, 22.58], [9.781, 0.141, 20.916], [0.718, 9.071, 20.567], [1.396, 1.201, 15.561], [3.225, 1.856, 22.777], [8.476, 8.854, 22.777], [8.474, 5.355, 22.776], [8.699, 7.163, 19.163], [1.38, 10.213, 17.963], [9.414, 0.258, 17.075], [9.959, 8.925, 18.995], [8.153, 3.606, 24.594], [5.752, 1.846, 22.584], [3.541, 7.007, 18.872], [0.502, 1.846, 22.582], [3.247, 3.695, 19.286], [7.438, 8.852, 18.861], [7.005, 1.853, 24.168], [5.999, 8.868, 20.408], [3.234, 0.164, 19.107], [0.461, 5.174, 20.493], [0.641, 1.931, 20.51], [8.396, 3.428, 18.509], [4.34, 3.606, 23.07], [5.931, 1.888, 20.376], [2.902, 7.104, 24.591], [5.753, 8.852, 22.584], [2.8, 4.268, 17.35], [9.591, 0.105, 23.065], [7.005, 5.354, 24.168], [3.225, 8.854, 22.777], [0.462, 3.606, 24.536], [4.34, 7.106, 23.067], [5.712, 0.106, 24.54], [0.461, 0.105, 24.538], [7.252, 7.125, 20.771], [8.491, 0.092, 19.176], [2.469, 7.715, 17.196], [9.591, 7.105, 23.065], [2.335, 8.415, 19.759], [0.384, 1.441, 17.217], [7.047, 6.082, 18.524], [10.09, 5.188, 15.412], [1.858, 0.296, 20.655], [3.671, 1.16, 13.34], [0.392, 8.778, 15.503], [4.599, 8.967, 16.595], [8.387, 9.208, 15.032], [5.081, 5.094, 15.46], [10.04, 3.093, 16.897], [1.793, 2.051, 18.628], [3.998, 2.377, 15.561], [2.104, 5.698, 19.46], [2.039, 4.689, 14.651], [6.449, 5.755, 16.674], [3.179, 0.725, 15.071], [5.867, 1.526, 12.519], [3.754, 0.217, 17.012], [4.654, 5.203, 18.938], [9.936, 7.064, 17.408], [7.598, 6.656, 15.634], [7.241, 1.663, 18.703], [0.738, 8.479, 17.227], [3.444, 4.17, 15.648]]}, "structure_after_r2SCAN": {"cell_angstrom": [10.5, 10.5, 30.0], "elements": "O O O O Si O O Si O O O Si O O Si O O Si O O O O O O O O O O Si O Si O Si O O Si O Si O O O O Si O Si O O Si O O Si Si Si O O Si O O O O O Si Si O Si Si O Si Si Si O O O O O O O O O O O Hf Hf O Hf Hf O O O O O O O O O O O O O Hf O Hf O Hf O O O Hf O O O O Hf O O O O O Hf O Hf O Hf Hf Hf Hf Hf Hf Hf Hf O O O Hf Hf O O Hf O O O Hf O Hf O Ta O Ba O O O Ta Ba O O O O O O Ta Ta O O O O O O Ta Ta", "tags": "1011110101001111001100110100100110001000100101010101011100000001010010011121111122212121112221212222221212111222111122121121111121221222222211121111111111111111111111111", "positions_angstrom": [[1.127, 1.972, 9.984], [8.316, 8.392, 5.585], [4.967, 3.946, 11.946], [1.358, 0.557, 12.164], [1.46, 2.114, 11.567], [8.68, 4.645, 12.312], [6.318, 6.711, 5.406], [4.442, 2.318, 11.892], [1.421, 1.264, 5.66], [7.882, 10.068, 12.381], [6.534, 1.057, 6.085], [5.37, 5.598, 6.098], [4.678, 9.273, 10.464], [4.402, 5.065, 9.654], [8.668, 8.833, 11.645], [0.267, 3.011, 12.239], [9.181, 1.003, 5.726], [1.27, 0.757, 8.957], [5.33, 10.212, 14.973], [8.523, 1.927, 11.725], [0.269, 9.429, 5.861], [5.67, 9.144, 5.893], [8.276, 7.396, 12.308], [3.268, 7.41, 9.308], [2.613, 5.385, 7.701], [6.625, 5.728, 11.054], [7.86, 4.992, 8.262], [8.038, 2.604, 7.443], [5.047, 5.328, 11.117], [3.978, 0.631, 5.861], [2.709, 4.539, 6.317], [9.119, 6.155, 10.222], [3.699, 8.01, 10.77], [3.137, 3.019, 6.614], [5.168, 0.045, 8.158], [8.206, 8.943, 8.485], [1.182, 9.878, 9.792], [0.126, 0.5, 6.244], [1.202, 4.577, 5.724], [2.591, 0.856, 8.03], [2.821, 2.878, 11.769], [9.595, 8.329, 7.906], [6.825, 8.054, 6.167], [4.341, 6.756, 11.605], [2.78, 1.459, 6.529], [6.72, 0.463, 10.216], [8.992, 4.563, 5.923], [8.133, 5.978, 11.515], [10.44, 6.802, 5.932], [4.337, 1.41, 10.456], [10.389, 5.257, 6.405], [1.207, 9.622, 11.386], [3.793, 6.082, 8.542], [10.279, 9.026, 11.935], [9.402, 3.619, 9.996], [7.235, 0.947, 11.676], [3.939, 5.173, 5.429], [8.042, 10.459, 7.92], [7.034, 8.044, 7.796], [0.086, 0.824, 7.856], [4.993, 6.322, 7.498], [9.786, 8.22, 6.291], [7.77, 4.099, 6.913], [8.305, 8.846, 10.083], [9.235, 4.966, 9.132], [5.172, 0.187, 9.785], [6.305, 4.276, 6.254], [5.329, 0.082, 6.535], [9.313, 3.314, 11.581], [7.97, 1.132, 6.808], [10.423, 5.112, 8.04], [2.404, 8.556, 11.632], [7.882, 10.587, 16.191], [11.393, 4.523, 21.017], [7.268, 8.09, 24.546], [11.661, 8.071, 20.84], [6.192, 4.627, 20.947], [11.27, 2.81, 19.102], [8.615, 1.106, 20.712], [6.116, 0.989, 20.862], [10.03, 2.838, 22.784], [3.31, 9.835, 24.173], [5.896, 1.087, 23.073], [5.899, 2.856, 19.122], [11.144, 4.588, 23.073], [7.559, 6.422, 20.41], [7.308, 6.333, 22.59], [8.636, 4.701, 20.152], [6.495, 8.087, 17.043], [6.18, 8.107, 20.739], [9.709, 8.084, 24.599], [4.458, 1.086, 24.597], [4.781, 6.337, 22.785], [8.982, 5.085, 16.919], [2.017, 8.088, 24.545], [3.402, 4.548, 20.758], [7.268, 4.586, 24.548], [2.06, 9.834, 22.588], [4.458, 4.586, 24.601], [3.309, 6.336, 24.173], [9.709, 1.086, 24.597], [8.562, 9.835, 24.174], [6.141, 9.985, 18.737], [3.31, 2.834, 24.173], [11.023, 6.14, 19.086], [2.058, 6.337, 22.586], [11.325, 1.109, 20.932], [2.252, 10.05, 20.57], [2.846, 2.229, 15.746], [4.781, 2.838, 22.784], [10.032, 9.836, 22.784], [10.029, 6.337, 22.783], [10.207, 8.132, 19.177], [2.844, 11.178, 18.129], [10.912, 1.224, 17.144], [11.449, 9.863, 19.019], [9.709, 4.588, 24.6], [7.308, 2.828, 22.591], [5.044, 7.964, 18.835], [2.058, 2.827, 22.589], [4.803, 4.651, 19.287], [8.937, 9.826, 18.907], [8.561, 2.834, 24.175], [7.522, 9.838, 20.432], [4.78, 1.124, 19.143], [2.019, 6.152, 20.482], [2.202, 2.91, 20.55], [9.931, 4.412, 18.538], [5.895, 4.587, 23.077], [7.486, 2.868, 20.385], [4.458, 8.086, 24.598], [7.309, 9.834, 22.59], [4.64, 4.768, 17.23], [11.146, 1.087, 23.072], [8.561, 6.336, 24.175], [4.781, 9.836, 22.783], [2.018, 4.588, 24.542], [5.896, 8.088, 23.074], [7.268, 1.087, 24.546], [2.017, 1.086, 24.545], [8.804, 8.073, 20.78], [10.007, 1.058, 19.205], [3.913, 8.65, 17.23], [11.146, 8.087, 23.071], [3.847, 9.281, 19.822], [1.876, 2.433, 17.353], [8.552, 7.064, 18.504], [11.688, 6.177, 15.556], [3.418, 1.255, 20.698], [3.942, 1.454, 13.285], [2.043, 9.96, 15.528], [6.272, 9.988, 16.62], [10.004, 10.334, 14.887], [6.658, 5.87, 15.437], [11.55, 4.094, 16.996], [3.31, 3.025, 18.703], [5.471, 2.997, 14.989], [3.613, 6.558, 19.276], [3.631, 5.561, 14.744], [7.966, 6.706, 16.637], [4.445, 1.441, 15.046], [6.046, 1.742, 12.334], [5.178, 1.098, 17.038], [6.167, 6.184, 18.91], [11.408, 8.112, 17.321], [9.109, 7.606, 15.596], [8.771, 2.649, 18.722], [2.236, 9.498, 17.255], [5.085, 4.826, 15.481]]}, "run_times": ["melt and quench of 2 cells with the learned potential PET-MAD, 64 runs (169 atoms): 2,035 to 5,130 s each on 4 vCPUs (AMD EPYC, Intel Xeon).", "r²SCAN relaxation, 128 runs (169 atoms): 124 to 1,449 s each on 16 vCPUs (AMD EPYC, Intel Xeon).", "HSE06 single point, 4 runs (169 atoms): 440 to 736 s each on 16 vCPUs (AMD EPYC, Intel Xeon)."]}